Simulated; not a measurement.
{"formula": "Ti2FePdBi2", "space_group": "I-42d", "property": "band gap", "method": {"name": "HSE06, without phonons or spin–orbit coupling", "program": "dft", "known_error": "In our tests HSE06 closed several narrow gaps, of up to 0.3 eV, and an optical one of 0.75 eV. A zero can also be false where the real crystal has a lower symmetry."}, "notes": ["The run keeps the crystal's symmetry, so it could miss a gap that needs orbitals or charges to order.", "The remaining notes are on the crystal's structure and ground state.", "r²SCAN puts the magnetic metals Cr, Fe and Co too low in energy beside many of their compounds, so one that has been made can seem unstable, most of all where that element is among its competing phases.", "r²SCAN can choose the wrong magnetic order, or give one to a crystal that really has none."], "values": {"band_gap_eV": 0.0}, "structure": {"cell": {"a": 6.231, "c": 12.333}, "sites": [["Ti", "8d", 0.2357, 0.25, 0.125], ["Fe", "4a", 0, 0, 0], ["Pd", "4b", 0, 0, 0.5], ["Bi", "8d", 0.7611, 0.25, 0.125]], "relaxed_in": "r²SCAN", "starting_structure": "a calculated one from the Open Quantum Materials Database"}, "ground_state": {"method": "r²SCAN", "program": "dft", "energy_above_hull_meV_per_atom": 46, "band_gap_eV": 0.14, "band_gap_with_spin_orbit_eV": 0.13, "magnetic_order": "ferrimagnetic"}, "notes_on_the_results": {"notes": ["The valence and conduction bands overlap, by at least 0.60 eV.", "Neither spin has a gap at the Fermi level in HSE06."]}, "run_times": {"this_property": ["HSE06 single point with band energies (12 atoms, 32 k-points, bands at 3 k-points, spin-polarised): 12 min on 16 vCPUs (AMD EPYC).", "HSE06 single point (12 atoms, 32 k-points, spin-polarised): 44 s on 16 vCPUs (AMD EPYC).", "Together these used 3.3 vCPU-hours."]}}